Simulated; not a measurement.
{"formula": "HfTi2Pd4Sb4", "space_group": "I-42m", "property": "effective masses", "method": {"name": "r²SCAN without spin–orbit coupling or phonons, as the bare bands' conductivity masses, averaged over each edge's carriers at 300 K", "program": "The DFT code and BoltzTraP2 26.3.1", "known_error": "In our tests against HSE06 with spin–orbit coupling, r²SCAN's mean masses were 8% off for the electrons of 12 semiconductors and 13% off for the holes of nine, which were mostly too light."}, "notes": ["A carrier's mass is the harmonic mean over directions.", "The distance to the next band is the least at one k-point, among the states within 0.1 eV of the edge.", "Spin–orbit coupling on its heavy atoms can change the masses markedly.", "Spin–orbit coupling splits a degenerate valence top, and can make the holes' density-of-states mass lighter.", "Coordinates of k are in the reciprocal axes of the conventional cell."], "caution": "The crystal's structure or ground state is in some doubt; see the notes after the results.", "values": {"electron_mass_mₑ": 1.6, "electron_masses_by_direction_mₑ": {"in the ab plane": 2.6, "along c": 0.86}, "electron_density_of_states_mass_mₑ": 3.7, "effective_density_of_conduction_states_at_300_K_per_cm3": 1.8e+20, "conduction_bottom_at": "near k = (0.06, 0, 1)", "distance_to_the_next_conduction_band_eV": 0.0, "hole_mass_mₑ": 0.89, "hole_masses_by_direction_mₑ": {"in the ab plane": 0.87, "along c": 0.95}, "hole_density_of_states_mass_mₑ": 2.1, "effective_density_of_valence_states_at_300_K_per_cm3": 7.8e+19, "valence_top_at": "Γ", "distance_to_the_next_valence_band_eV": 0.0}, "structure": {"cell": {"a": 6.233, "c": 12.271}, "sites": [["Hf", "2a", 0, 0, 0], ["Ti", "4d", 0, 0.5, 0.25], ["Pd", "8i", 0.2405, 0.2405, 0.1317], ["Sb", "4c", 0, 0.5, 0], ["Sb", "4e", 0, 0, 0.2608]], "relaxed_in": "r²SCAN", "starting_structure": "a calculated one from the Open Quantum Materials Database"}, "ground_state": {"method": "r²SCAN", "program": "dft", "energy_above_hull_meV_per_atom": 5, "magnetic_order": "none"}, "notes_on_the_results": {"notes": ["Two bands meet at the valence top.", "The remaining notes are on the crystal's structure and ground state.", "Without spin–orbit coupling, a narrow gap in r²SCAN of a compound of Sb, Te, Hg or Tl can be too wide as well as too narrow."]}, "run_times": {"this_property": ["r²SCAN single point with band energies, 2 runs (11 atoms, 5×5×5 k-mesh): 16 s (bands at 1 k-point) and 25 s (bands at 30 k-points) on 4 vCPUs (AMD EPYC).", "r²SCAN single point with band energies, 5 runs (11 atoms, 5×5×5 k-mesh): from 26 s (bands at 253 k-points) to 32 s (bands at 320 k-points) on 16 vCPUs (AMD EPYC), summing to 2.5 min.", "BoltzTraP2, band interpolation and Boltzmann transport (11 atoms, 8 bands, 687 irreducible k-points): 19 s on 4 vCPUs (Intel Xeon).", "Together these used 44 vCPU-minutes."]}}